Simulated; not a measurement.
{"formula": "Zn8Al", "space_group": "I4/mmm", "property": "Bader charges", "method": {"name": "r²SCAN, with Bader's analysis of the density", "program": "our DFT code", "known_error": "In our tests on over 100 crystals, our DFT code's and VASP's mean charges of an element differed by 0.01 e in the median, and by about 0.3 e at most, in perchlorates, where our DFT code's match a calculation with all the electrons."}, "notes": ["Sites are numbered by element in the order of the structure's list, and are given only where an element's atoms differ by 0.05 e or more.", "A Bader charge is not an oxidation state: in a salt it's usually smaller, and in an alloy it also counts how the atoms share the space.", "Our own script averages the atoms' charges, and gives any maximum of the density on a bond between two like atoms of a non-metal or metalloid to those atoms.", "Electrons between the atoms, as in an electride, count as an atom's unless the density has a maximum there."], "structure": {"cell": {"a": 10.246, "c": 2.569}, "sites": [["Zn", "8h", 0.3317, 0.3317, 0], ["Zn", "8i", 0.3338, 0, 0], ["Al", "2a", 0, 0, 0]], "relaxed_in": "r²SCAN", "starting_structure": "a calculated one from the Alexandria database"}, "values": {"mean_charges_e": {"Zn": -0.07, "Al": 0.54}, "charges_of_unlike_sites_e": {"Zn1": -0.14, "Zn2": 0.0}, "mean_basin_volumes_Å3": {"Zn": 15.2, "Al": 13.7}}, "ground_state": {"method": "r²SCAN", "program": "our DFT code", "energy_above_hull_meV_per_atom": 46, "magnetic_order": "none"}, "notes_on_the_results": {"notes": ["The remaining notes are on the crystal's structure and ground state.", "Another structure of this formula, one from Alexandria in space group I4/mmm too but with its atoms arranged differently, lies 13 meV per atom below the crystal."]}, "run_times": {"this_property": ["Our DFT code, r²SCAN single point with Bader charges (9 atoms, 625 k-points): 22 s on 4 vCPUs (AMD EPYC)."]}}